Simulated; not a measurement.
{"formula": "MnVO4·H2O", "space_group": "C2/c", "property": "relaxed structure and formation energy", "method": {"name": "r²SCAN+U (U = 1.7 eV on Mn and 1 eV on V)", "program": "dft", "known_error": "On oxides and halides with a U in our tests, it missed measured formation enthalpies by 0.03 eV per atom and volumes by 1% on average. Its competing phases and elements may have used any of our builds. Put on one zero, their energies agreed within 0.13 meV per atom in nine of ten, but about one magnetic run in fifty ended in another state."}, "notes": ["The hull is built from a list of measured and predicted phases of these elements, in the same method. Most of those were relaxed by a learned potential and then loosely by DFT, which in a few left the potential's cell as it was.", "The energies of the metals with a U, and of O₂, F₂ and Cl₂, each have a shift that is fitted to measured formation enthalpies.", "The formation energy leaves out zero-point energy, which matters with so much hydrogen.", "A label such as O1 counts that element's sites, in the structure's order.", "The formation energy is relative to Mn's fitted energy, V's fitted energy, O₂'s fitted energy and H₂ molecules.", "Our list of phases has no other structure of this formula, so none was compared.", "Its gap is called direct or indirect in the zone of the magnetic cell, which is twice as large as the crystal's primitive cell and folds its bands.", "In our tests on oxides, the gap in r²SCAN with a U missed measured ones by 0.5 eV on average, and was about as often too wide as too narrow.", "r²SCAN+U can choose the wrong magnetic order, or give one to a crystal that really has none."], "caution": "Some of these results are doubtful; see the notes after them.", "values": {"formation_energy_eV_per_atom": -1.851, "energy_above_hull_meV_per_atom": 0, "band_gap_eV": 1.73, "gap_is_direct": false, "least_direct_gap_eV": 1.78, "density_g_per_cm3": 3.1, "volume_Å3_per_atom": 11.18, "magnetic_order": "antiferromagnetic", "kind_of_order_is_decided_in_this_method": true, "net_moment_μB_per_formula_unit": 0.0, "dimensions_of_bonding": 3, "is_polar": false, "nearest_neighbours_Å": {"O–H": 0.98, "V–O": 1.7, "Mn–O": 1.89}, "neighbours": {"Mn": "6 O (2 at 1.89, 2 at 1.91 and 2 at 2.37 Å) [MnO₆ octahedron, uneven bonds]", "V": "4 O (2 at 1.70 and 2 at 1.72 Å) [VO₄ tetrahedron]", "O1": "2 H at 0.98 Å (107° apart) and 2 Mn at 2.37 Å (Mn–O–Mn 120°)", "O2": "1 V at 1.70 Å and 1 Mn at 1.89 Å (V–O–Mn 141°)", "O3": "1 V at 1.72 Å and 1 Mn at 1.91 Å (V–O–Mn 130°)", "H": "1 O at 0.98 Å, facing 1 O at 1.79 Å (O–H···O 161°)"}, "shortest_distances_of_other_pairs_Å": {"Mn–V": 3.29, "V–V": 3.99}, "lowest_mixture_of_other_formulas": [{"formula": "MnV2O6", "space_group": "C2/m", "share_of_atoms": 0.5, "formation_energy_eV_per_atom": -2.333, "structure_is_from": "the Materials Project"}, {"formula": "H2O", "space_group": "Cmc2_1", "share_of_atoms": 0.333, "formation_energy_eV_per_atom": -1.094, "structure_is_from": "the Materials Project"}, {"formula": "MnO2", "space_group": "P4_2/mnm", "share_of_atoms": 0.167, "formation_energy_eV_per_atom": -1.836, "structure_is_from": "the Materials Project"}], "energy_above_that_mixture_meV_per_atom": -14}, "structure": {"cell": {"a": 7.061, "b": 8.052, "c": 7.656, "beta": 112.37}, "sites": [["Mn", "4c", 0.25, 0.25, 0], ["V", "4e", 0, 0.0699, 0.25], ["O", "4e", 0, 0.6037, 0.25], ["O", "8f", 0.0411, 0.1895, 0.0846], ["O", "8f", 0.2133, 0.0515, 0.8546], ["H", "8f", 0.0798, 0.4694, 0.7005]], "relaxed_in": "r²SCAN+U (U = 1.7 eV on Mn and 1 eV on V)", "before_relaxation": {"source": "a calculated one from the Open Quantum Materials Database", "space_group": "C2/c", "cell": {"a": 6.974, "b": 7.87, "c": 7.471, "beta": 114.54}, "sites": [["Mn", "4c", 0.25, 0.25, 0], ["V", "4e", 0, 0.0803, 0.25], ["O", "4e", 0, 0.6001, 0.25], ["O", "8f", 0.0193, 0.2, 0.0652], ["O", "8f", 0.2228, 0.046, 0.8512], ["H", "8f", 0.0812, 0.4747, 0.6968]]}}, "notes_on_the_results": {"notes": ["DFT reaches this structure both by itself and after a learned potential has taken the relaxation's first steps. No distortion of lower symmetry was looked for, except any that an order of spins or orbitals brings, so the crystal may be unstable against one.", "Through its 6 O, Mn shares corners with 2 Mn (Mn–O–Mn 120°) and 4 V. Through its 4 O, V shares corners with 4 Mn.", "The relaxed crystal is itself among the listed phases, one from OQMD.", "Occupations of the d shells' natural orbitals, out of 1 for each spin, with U = 1.7 eV on Mn and 1 eV on V: Mn, majority 0.99 × 3, 0.98, 0.43 and minority 0.25, 0.12, 0.10, 0.07, 0.06; V, 0.36, 0.35, 0.33, 0.31, 0.26 in both spins.", "The electrons with a U may settle in several states, and this is the lowest that a search found in this cell."]}, "run_times": {"relaxation_and_ground_state": ["The learned potential PET-OMat, first guess at the structure, which DFT may not use (18 atoms): 11 s on 4 vCPUs (AMD EPYC).", "r²SCAN+U single point, 13 runs (spin-polarised): from 5 s (18 atoms, 32 k-points, light settings) to 23 s (36 atoms, 16 k-points, light settings) on 4 vCPUs, summing to 2.2 min.", "r²SCAN+U single point, 6 runs (spin-polarised): from 7 s (36 atoms, 24 k-points, light settings) to 44 s (36 atoms, 96 k-points) on 16 vCPUs, summing to 1.8 min.", "r²SCAN+U search for the lowest filling of the orbitals, 3 runs (spin-polarised, light settings): from 12 s (18 atoms, 12 k-points) to 14 s (36 atoms, 6 k-points) on 4 vCPUs (AMD EPYC), summing to 39 s.", "r²SCAN+U relaxation, 2 runs (18 atoms, spin-polarised): 13 s (48 k-points, 6 steps) and 17 s (45 k-points, 7 steps) on 16 vCPUs (Intel Xeon).", "r²SCAN+U single point with band energies, 3 runs (36 atoms, 96 k-points, spin-polarised): from 18 s (bands at 14 k-points) to 71 s (bands at 97 k-points) on 16 vCPUs, summing to 1.9 min.", "Together these used 79 vCPU-minutes."]}}